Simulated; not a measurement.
{"formula": "C6H8CoO4", "space_group": "P2/c", "property": "relaxed structure and formation energy", "method": {"name": "r²SCAN+rVV10", "program": "dft", "known_error": "On molecular and organic crystals with hydrogen in our tests, none with a Hubbard U, it put 14 formation energies 0.1 eV per atom below their measured enthalpies, and made volumes 5% too small, on average. Its competing phases and elements may have used any of our builds. Put on one zero, their energies agreed within 0.13 meV per atom in nine of ten, but about one magnetic run in fifty ended in another state."}, "notes": ["The hull is built from a list of measured and predicted phases of these elements, in the same method. Most of those were relaxed by a learned potential and then loosely by DFT, which in a few left the potential's cell as it was.", "In our tests the cohesive energies of 22 transition metals missed by 0.4 eV per atom on average, and a compound carries its elements' errors in proportion.", "The formation energy leaves out zero-point energy, which matters with so much hydrogen.", "An organic compound can lie far above the hull and still keep, since its bonds change only over high barriers.", "The groups are judged by their atoms' distances, and leave out bonds to metals.", "A label such as H1 counts that element's sites, in the structure's order.", "Another structure of this formula may hold other molecules, as an isomer does, and then isn't a form of the same compound.", "Its gap is called direct or indirect in the zone of the magnetic cell, which is twice as large as the crystal's primitive cell and folds its bands.", "Without a U, the gap in r²SCAN+rVV10 of a compound with moments on an open d shell can be several times too narrow.", "r²SCAN+rVV10 can choose the wrong magnetic order, or give one to a crystal that really has none."], "caution": "Some of these results are doubtful; see the notes after them.", "values": {"formation_energy_eV_per_atom": -0.562, "energy_above_hull_meV_per_atom": 112, "cohesive_energy_eV_per_atom": 4.84, "band_gap_eV": 2.52, "gap_is_direct": true, "least_direct_gap_eV": 2.52, "density_g_per_cm3": 1.96, "volume_Å3_per_atom": 9.04, "magnetic_order": "antiferromagnetic", "kind_of_order_is_decided_in_this_method": true, "net_moment_μB_per_formula_unit": 0.0, "covalent_groups_of_non_metals_per_formula_unit": {"C6H8O4": 1}, "dimensions_of_bonding": 3, "is_polar": false, "nearest_neighbours_Å": {"H–C": 1.09, "C–O": 1.26, "Co–O": 1.94}, "neighbours": {"Co": "4 O at 1.94 to 1.97 Å [CoO₄ tetrahedron, angles 101 to 120°]", "H1, H2, H3, H4, H5, H6, H7 and H8": "1 C at 1.09 to 1.10 Å", "C1, C2, C5 and C6": "2 H at 1.09 to 1.10 Å (104 to 106° apart) and 2 C at 1.50 to 1.53 Å (C–C–C 112 to 115°)", "C3 and C4": "2 O at 1.26 to 1.27 Å (120° apart) and 1 C at 1.50 Å", "O1, O2, O3 and O4": "1 C at 1.26 to 1.27 Å and 1 Co at 1.94 to 1.97 Å (C–O–Co 110 to 132°)"}, "lowest_mixture_of_other_formulas": [{"formula": "H2O", "space_group": "R-3", "share_of_atoms": 0.632, "formation_energy_eV_per_atom": -1.067, "structure_is_from": "the Materials Project"}, {"formula": "C", "share_of_atoms": 0.316}, {"formula": "Co", "share_of_atoms": 0.053}], "energy_above_that_mixture_meV_per_atom": 112}, "measured": ["Measured at 295 K: a = 16.186 Å, b = 4.801 Å, c = 9.260 Å and β = 90.19° (Saines et al., CrystEngComm, 2012; COD 7207520). The relaxed volume is 4.5% smaller. In the measured cell, the relaxed fractional coordinates put every atom within 0.19 Å of its measured place.", "Measured: volume 9.47 Å³/atom (295 K, diffraction)."], "structure": {"cell": {"a": 15.863, "b": 4.744, "c": 9.131, "beta": 89.26}, "sites": [["Co", "4g", 0.2442, 0.0373, 0.2944], ["H", "4g", -0.0036, 0.2803, 0.6229], ["H", "4g", 0.0646, 0.2648, 0.4713], ["H", "4g", 0.0625, 0.2452, 0.1911], ["H", "4g", 0.1323, 0.2802, 0.0453], ["H", "4g", 0.3619, 0.446, 0.4059], ["H", "4g", 0.4228, 0.1429, 0.3844], ["H", "4g", 0.442, 0.4189, 0.1289], ["H", "4g", 0.5011, 0.2708, 0.6179], ["C", "4g", 0.0309, 0.4119, 0.544], ["C", "4g", 0.0942, 0.4041, 0.1229], ["C", "4g", 0.1549, 0.4391, 0.7182], ["C", "4g", 0.3359, 0.1269, 0.5603], ["C", "4g", 0.3979, 0.2887, 0.4674], ["C", "4g", 0.4686, 0.4277, 0.5513], ["O", "4g", 0.1451, 0.1766, 0.7354], ["O", "4g", 0.2154, 0.4337, 0.2791], ["O", "4g", 0.2726, 0.0092, 0.5022], ["O", "4g", 0.3465, 0.1099, 0.697]], "relaxed_in": "r²SCAN+rVV10", "before_relaxation": {"source": "a measured one from the Crystallography Open Database", "space_group": "P2/c", "cell": {"a": 16.186, "b": 4.801, "c": 9.26, "beta": 90.19}, "sites": [["Co", "4g", 0.2488, 0.0359, 0.2786], ["H", "4g", 0.0032, 0.3061, 0.6144], ["H", "4g", 0.0597, 0.2905, 0.4776], ["H", "4g", 0.0666, 0.275, 0.1803], ["H", "4g", 0.1238, 0.2956, 0.0449], ["H", "4g", 0.3692, 0.4384, 0.4127], ["H", "4g", 0.4236, 0.1737, 0.3883], ["H", "4g", 0.4457, 0.4435, 0.1151], ["H", "4g", 0.4974, 0.2818, 0.6018], ["C", "4g", 0.0317, 0.4173, 0.5426], ["C", "4g", 0.0952, 0.4045, 0.1174], ["C", "4g", 0.1584, 0.4419, 0.7054], ["C", "4g", 0.3403, 0.1237, 0.547], ["C", "4g", 0.3996, 0.292, 0.4618], ["C", "4g", 0.469, 0.425, 0.5469], ["O", "4g", 0.1503, 0.1808, 0.7215], ["O", "4g", 0.2191, 0.4293, 0.262], ["O", "4g", 0.2773, 0.0111, 0.4851], ["O", "4g", 0.3477, 0.11, 0.684]]}}, "notes_on_the_results": {"notes": ["DFT reaches this structure both by itself and after a learned potential has taken the relaxation's first steps. No distortion of lower symmetry was looked for, except any that an order of spins or orbitals brings, so the crystal may be unstable against one.", "The formation energy is relative to ferromagnetic fcc Co (lower in r²SCAN+rVV10 than its usual form), H₂ molecules, graphite and O₂ molecules.", "Another structure of this formula, a measured one (COD 4330767) in space group C2/c, lies 2 meV per atom below the crystal, which counts as a tie, and has nearly the same volume.", "The relaxed crystal is itself among the listed phases, and the Materials Project or the COD lists a sample in its space group."]}, "run_times": {"relaxation_and_ground_state": ["The learned potential PET-OMat, first guess at the structure, which DFT may not use (76 atoms): 18 s on 4 vCPUs (Intel Xeon).", "r²SCAN+rVV10 single point, 36 runs: from 10 s (76 atoms, 16 k-points, light settings) to 59 s (152 atoms, 28 k-points, spin-polarised) on 16 vCPUs (AMD EPYC), summing to 15 min.", "r²SCAN+rVV10 relaxation, 2 runs (76 atoms, spin-polarised): 30 s (12 k-points, 7 steps) and 49 s (16 k-points, 11 steps) on 16 vCPUs (AMD EPYC).", "r²SCAN+rVV10 single point with band energies, 2 runs (152 atoms, 28 k-points, spin-polarised): 2.2 min (bands at 32 k-points) and 2.3 min (bands at 35 k-points) on 16 vCPUs (AMD EPYC).", "Together these used 5.5 vCPU-hours."]}}